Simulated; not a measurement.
{"formula": "CuBSe2", "space_group": "I-42d", "property": "point defect", "of": {"defect": "Se vacancy"}, "method": {"name": "HSE06 supercell at one k-point, with the atoms held where r²SCAN left them after a search in PBEsol, and corrected for its size", "program": "VASP 6.6.1, with our DFT code for the band gap and the permittivities, our DFT code for the step to the valence-band top, and pydefect 0.10.1 for the correction", "known_error": "Seven anion vacancies' levels were 0.5 eV from measured ones on average. Any check of this hybrid's levels against measurement, here or in the notes, used r²SCAN's step from the supercell's highest filled level to the valence-band top. None was repeated with the hybrid's own step, which is used here. That step is calculated in our DFT code, and is taken to be the same in VASP."}, "notes": ["The remaining notes are on the crystal's structure and ground state.", "r²SCAN puts Cu's and Ag's filled d levels too high, so such a compound's gap is typically 0.6 to 1.1 eV too narrow, and can close."], "caution": "Some of these results are doubtful; see the notes after them.", "structure": {"cell": {"a": 5.287, "c": 9.67}, "sites": [["Cu", "4a", 0, 0, 0], ["B", "4b", 0, 0, 0.5], ["Se", "8d", 0.2963, 0.25, 0.125]], "relaxed_in": "r²SCAN", "starting_structure": "a calculated one from the Materials Project"}, "values": {"host_band_gap_eV": 2.39, "stable_charges": [2, 0, -1, -2], "further_charges_may_be_stable": true, "transition_levels": [{"charges": "+2/0", "above_valence_band_eV": 0.2, "below_conduction_band_eV": 2.19}, {"charges": "0/-1", "above_valence_band_eV": 0.86, "below_conduction_band_eV": 1.53}, {"charges": "-1/-2", "above_valence_band_eV": 1.45, "below_conduction_band_eV": 0.94}]}, "ground_state": {"method": "r²SCAN", "program": "our DFT code", "energy_above_hull_meV_per_atom": 42, "magnetic_order": "none"}, "notes_on_the_results": {"notes": ["Charges from +2 to −4 were calculated, in a supercell of 48 atoms whose images lie 9.7 Å apart. There, at one mean-value k-point, away from Γ, VASP relaxed 21 defect structures with PBEsol, and then, with r²SCAN, the best at each charge that the defect held. A relaxation stops, often at its first step in the second functional, once it is predicted to gain under 4 meV more in the first or 8 meV in the second, and that gain is counted. One that runs out of steps may have up to 50 meV left. The size correction (after Kumagai and Oba) uses a static permittivity of 9.9.", "VASP then ran HSE06 on seven of the defect's structures and on the perfect cell, with the atoms held. Those are the states that were stable in r²SCAN or might become so, and the hybrid hasn't tested any other charge. The valence-band top is the perfect cell's highest level, moved by HSE06's own step from its k-point to the true top, and the gap of 2.4 eV is HSE06's by our DFT code. The step from the perfect cell's highest filled level to the valence-band top is 0.47 eV, by two HSE06 runs in our DFT code on r²SCAN's structures: the perfect supercell at its one k-point, and the crystal's own cell on a k-mesh. Having only one k-point shifts that level, usually downwards through the exact exchange, and counting the step from it cancels that error.", "The study in r²SCAN has these doubts. A charge more negative than −2 would be unusual for this defect, and isn't counted. Its last electrons may be trapped on the host's atoms beside it. With the Fermi level at the conduction-band bottom, B on Se's site and a distant vacancy of B together may cost less, so there this vacancy may turn into such a pair. Whether a charge more negative than −1 is stable isn't known, since that turns on an energy that this method can't give. The hybrid ran only on its structures, so a level beside a charge of −3 isn't settled here either.", "As the Fermi level rises through the gap, the defect's charge seems to go from +2 to 0, then −1, then −2, then −3. (+2/0) lies 0.20 eV above the valence-band top and 2.19 eV below the conduction-band bottom. It takes more than one electron at once (negative U), and there the charge +1 lies 0.63 eV higher. (0/−1) lies 0.86 eV above the valence-band top and 1.53 eV below the conduction-band bottom. (−1/−2) lies 1.45 eV above the valence-band top and 0.94 eV below the conduction-band bottom. (−2/−3) isn't settled, and came out 1.58 eV above the valence-band top and 0.81 eV below the conduction-band bottom.", "Counting from the valence-band top, the study from r²SCAN's energies, in the same gap, has (+2/0) at 0.03 eV; (0/−1) at 1.05 eV; (−1/−3) at 1.46 eV. Not all of that study's levels are settled.", "At a charge of +2, its 2 nearest B (at first 2.09 Å away) move about 0.8 Å outwards, and its 2 nearest Cu (at first 2.38 Å away) move about 0.45 Å outwards. At a charge of 0, one Cu atom nearby moves 2.4 Å, into the empty site, and then has 2 B at 2.09 Å and 1 Cu at 2.54 Å. At a charge of −1, with one unpaired electron and 62% of the atoms' spin on one Cu and two B, one Cu atom nearby moves 2.5 Å, into the empty site, and then has 2 B at 2.03 Å and 1 Cu at 2.50 Å. At a charge of −2, one Cu atom nearby moves 2.6 Å, into the empty site, and then has 2 B at 1.97 Å and 1 Cu at 2.29 Å, while one other Cu atom moves 1.3 Å. At a charge of −3, with one unpaired electron and 70% of the atoms' spin on one B and two Cu, one B atom nearby moves 2.7 Å, into the empty site, and then has 1 B at 1.63 Å and 2 Cu at 1.96 Å.", "At a charge of 0 at least one starting structure didn't settle, or rearranged the whole cell, and is left out. That near the valence-band top, and at so high a charge, (+2/0) may not lie in the gap at all, given the error of the correction for the cell's size.", "At a charge of 0, −1 and −2 it has in effect become Cu on Se's site beside a vacancy of Cu. At a charge of −3 it has in effect become B on Se's site beside a vacancy of B. No barrier to that change was calculated, so a plain vacancy may persist, with other levels. Only the nearest neighbours are listed, so longer bonds may be left out."]}, "run_times": {"this_property": ["Our DFT code, r²SCAN single point (8 atoms, 75 k-points): 4 s on 4 vCPUs (AMD EPYC).", "Our DFT code, HSE06 single point with band energies (8 atoms, 75 k-points, bands at 2 k-points): 17 s on 16 vCPUs (AMD EPYC).", "Our DFT code, r²SCAN single point with band energies (8 atoms, 147 k-points, bands at 4 k-points): 13 s on 4 vCPUs (AMD EPYC).", "Our DFT code, r²SCAN DFPT Γ-point phonons, permittivity and Born charges with their ground state (8 atoms, 5×5×5 k-mesh, 5×5×5 k-mesh for the density and further k-points of its own for the field's response): 31 s on 16 vCPUs (Intel Xeon).", "pydefect, finite-size charge corrections, 29 runs: 2 to 3 s each on 4 vCPUs (Intel Xeon), summing to 65 s.", "Our DFT code, HSE06 single point of the perfect supercell for the step to the valence-band top (48 atoms, 1 k-point): 12 s on 16 vCPUs (Intel Xeon).", "Our DFT code, HSE06 single point with band edges for the step to the valence-band top (8 atoms, 180 k-points): 16 s on 16 vCPUs (Intel Xeon).", "Its runs, timed or not, include those on the perfect crystal, and the semilocal search for the defect's structures."]}}